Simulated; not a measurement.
{"formula": "Ta2NiPt9", "space_group": "P4/mmm", "property": "magnetic moments under pressure", "method": {"name": "r²SCAN, from cells of slightly less and more volume with the shape and atoms relaxed, at 0 K", "program": "dft", "known_error": "In our tests of r²SCAN on three strongly magnetic metals, the net moment's fall with pressure was within 12% of the measured one in two of them, but three times too small in YFe₂, and in 29 crystals whose d ln m/d ln V was 1 or more, another meta-GGA found no magnetic order in half, and typically differed by a factor of two in the rest."}, "notes": ["The values leave out spin–orbit coupling.", "The remaining notes are on the crystal's structure and ground state.", "r²SCAN can give a metal moments that are too large, or that the real one lacks, and can choose the wrong order."], "values": {"log_moment_slope_with_log_volume": 1.59, "hydrostatic_bulk_modulus_GPa": 258}, "structure": {"cell": {"a": 3.947, "c": 11.748}, "sites": [["Ta", "2g", 0, 0, 0.323], ["Ni", "1a", 0, 0, 0], ["Pt", "1c", 0.5, 0.5, 0], ["Pt", "2e", 0, 0.5, 0.5], ["Pt", "2h", 0.5, 0.5, 0.3344], ["Pt", "4i", 0, 0.5, 0.1674]], "relaxed_in": "r²SCAN", "starting_structure": "a calculated one from the Alexandria database"}, "ground_state": {"method": "r²SCAN", "program": "dft", "energy_above_hull_meV_per_atom": 8, "magnetic_order": "antiferromagnetic"}, "notes_on_the_results": {"notes": ["With 2% less and more volume (steps of 0.02 in ln V), and the shape and atoms relaxed, in the same magnetic order, the pressure changes by +5.44 and −4.88 GPa, which is a bulk modulus of 258 GPa. Each 1% of volume changes a by 0.32% and c by 0.35%.", "The integral of the spin density's size, which is 0.11 μB per atom, changes by −3.25% when squeezed and by +3.09% when stretched, so d ln m/d ln V is 1.59."]}, "run_times": {"this_property": ["r²SCAN relaxation in a fixed cell, 6 runs (24 atoms, 270 k-points, spin-polarised): from 97 s to 5.5 min (both of those: 3 steps) on 16 vCPUs, summing to 21 min."]}}